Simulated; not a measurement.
{"formula": "HgPu(SO4)2", "space_group": "C2/m", "property": "orbital make-up of the electronic states", "method": {"name": "r²SCAN+rVV10, with Löwdin's projections of the states", "program": "our DFT code", "known_error": "In our tests on 61 crystals, our DFT code and VASP agreed within 0.05 eV on a centre and 1 point on a share nine times in ten, but another choice of orbitals often changes a share by 10 to 60% of itself, and typically moves a centre by 0.1 eV, or by 0.3 for an early metal's d and 0.7 for a metal's p."}, "notes": ["Our DFT code projects the states on free atoms' orbitals, made orthogonal by Löwdin's method, and our own script averages over energy, so counts and shares are approximate.", "A shell's centre is the mean energy of the middle 80% of its filled states, over all its element's atoms, and its marks are the means around their 10% and 90% points. Its count includes its share of the bonds, so a formally empty shell has one too.", "What a shell has below the lowest energy that is counted, as in the 2s bands of N, O and F, is left out, so its count can be short.", "Energies are from the Fermi level, and states are counted down to −12 eV, or −17 for Hg 5d. A shell may have gaps between its marks, so its centre is a mean and needn't be a level. Weight in a distant band can pull a mark far out, and the centre too.", "In reality the 5f states of Pu are much changed by spin–orbit coupling and by correlation, which are left out, so their figures are only a rough guide.", "Densities of states are of both spins, and are converged to about 5%, except beside narrow peaks and in dips. Those at the Fermi level are averaged over about 0.1 eV, so beside a steep edge they take in its tail.", "The rest of the states lies in shells that aren't named, such as most elements' outer s, or in no orbital, as between the atoms. Most metals' empty p shells aren't projected on, so their neighbours' counts and shares take in part of that weight.", "The d shell of Pu is wide enough to take in part of the neighbours' states, so its weight in the filled states and at the Fermi level can be too high.", "These states are calculated without spin–orbit coupling, which would split Hg 5d.", "The remaining notes are on the crystal's structure and ground state.", "A partly filled 5f shell has several states in r²SCAN, and a calculation can end in one that is up to 0.1 eV per atom above the lowest, with another gap and another ranking of the magnetic orders. An order of the 5f electrons can distort a crystal far more here than it really does: in our tests it strained a cubic one by 3.5%.", "r²SCAN+rVV10 can give a metal moments that are too large, or that the real one lacks, and can choose the wrong order."], "caution": "The crystal's structure or ground state is in some doubt; see the notes after the results.", "structure": {"cell": {"a": 9.728, "b": 5.804, "c": 7.173, "beta": 91.38}, "sites": [["Hg", "2a", 0, 0, 0], ["Pu", "2c", 0, 0, 0.5], ["S", "4i", 0.3377, 0, 0.2587], ["O", "4i", 0.2041, 0, 0.3589], ["O", "4i", 0.3198, 0, 0.0605], ["O", "8j", 0.085, 0.2931, 0.6736]], "relaxed_in": "r²SCAN+rVV10", "starting_structure": "a calculated one from the Alexandria database"}, "values": {"filled_shells": {"Hg 5d": {"electrons_per_atom": 10.0, "centre_eV": -4.62, "lower_mark_eV": -5.0, "upper_mark_eV": -3.9}, "Pu 6d": {"electrons_per_atom": 1.4, "centre_eV": -6.03, "lower_mark_eV": -10.7, "upper_mark_eV": -2.4}, "Pu 5f": {"electrons_per_atom": 4.9, "centre_eV": -1.87, "lower_mark_eV": -4.5, "upper_mark_eV": -1.0}, "S 3p": {"electrons_per_atom": 1.2, "centre_eV": -7.72, "lower_mark_eV": -9.0, "upper_mark_eV": -4.8}, "O 2p": {"electrons_per_atom": 4.8, "centre_eV": -4.49, "lower_mark_eV": -8.5, "upper_mark_eV": -2.0}}, "states_at_the_fermi_level_per_eV_per_atom": 0.15, "mean_states_per_eV_per_atom_in_ranges_from_the_fermi_level": {"−1.5 to 0 eV": 0.26, "−0.3 to 0 eV": 0.24, "0 to 0.3 eV": 0.26, "0 to 1.5 eV": 0.17}, "shares_at_the_fermi_level_percent": {"Pu 5f": 60, "O 2p": 8, "Pu 6d": 2, "the rest": 30}, "states_at_the_fermi_level_per_eV_per_atom_of_its_element": {"Hg 5d": 0.002, "Pu 6d": 0.04, "Pu 5f": 1.06, "S 3p": 0.002, "O 2p": 0.017}}, "ground_state": {"method": "r²SCAN+rVV10", "program": "our DFT code", "energy_above_hull_meV_per_atom": 109, "magnetic_order": "ferromagnetic", "kind_of_order_is_decided_in_this_method": false}, "notes_on_the_results": {"notes": ["Within 1.5 eV of the Fermi level the density of states, per eV and atom and averaged over about 0.1 eV, is highest (0.76) at −1.40 eV. Unaveraged, it is under 0.002, as in a gap or a very light band, from about +0.92 to +1.67 eV.", "The remaining notes are on the crystal's structure and ground state.", "The crystal's relaxation began in space group P-3m1 with 12 atoms in the primitive cell, and didn't keep that symmetry.", "The crystal's strongest bonds, judged by their lengths, formed layers before its relaxation, and now form a three-dimensional network.", "The ground state's moments on plutonium are the spins alone, without the orbital moments that spin–orbit coupling brings. The real moments on plutonium, and their order, may be quite different, or they may vanish.", "The magnetic order is undecided, since the lowest states are too close to rank with confidence.", "r²SCAN puts the filled 5f levels of plutonium too high and the empty ones too low, which can close a gap, and then makes its magnetic order unreliable. Such salts are usually insulators, so the real crystal may well have a gap."]}, "run_times": {"this_property": ["Our DFT code, r²SCAN+rVV10 single point with density of states (12 atoms, 245 k-points, 1,521-point k-mesh for the density of states, spin-polarised): 3.3 min on 16 vCPUs (Intel Xeon)."]}}